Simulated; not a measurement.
{"material": "amorphous Si₆₄N₃₆ at 2.738 g/cm³", "family": "covalent amorphous films", "design": {"base": "Si", "second": "N", "second_percent": 36, "third": null, "third_percent": 0, "fourth": null, "fourth_percent": 0, "packing": 102}, "nominal_atomic_percent": {"N": 36.0, "Si": 64.0}, "method": "One cell of this glass, which learned potentials quenched from the melt and DFT then relaxed. One cell's values scatter about the glass's. Springs hindered gas molecules from forming while it was hot, and where there is Si they also hinder any O from bonding to C or H. The density is an input. So fast a quench leaves far more dangling bonds than a real film has, and the composition may really crystallise or unmix. VASP then calculated the cells in r²SCAN+rVV10 at one k-point, without spin. A cell counts as relaxed if no force is over 0.15 eV/Å. A learned potential proposes how the ions follow a strain or a field, and directions in which it slides are pinned. That can leave one cell's modulus a fifth too high. The moduli are Voigt's averages, an upper bound. Neighbours are counted within 0.4 Å of the sum of their covalent radii but not across four-membered rings, and their means are over the atoms other than hydrogen. The mean bond length averages each kind of bond's median, and leaves out bonds to hydrogen. The formation energy is from the elements' crystals and molecules, whose runs had their own cutoff and k-meshes, with no correction. The electrons' responses are plain r²SCAN's. The spectrum is of independent electrons on a finer mesh, with the empty bands raised by HSE06's shift. The index is at 633 nm, from ε∞ in a finite field, with that spectrum's dispersion. A defect's absorption can pull a cell's index below √ε∞.", "check_against_measurements": {"summary": "Against measurements on deposited films, at their measured densities, this method's mean error, and its root-mean-square error in a change, were: Young's modulus 15% high and 31% (9 cases, and 4 with no value); index 31% high and 76% (10 cases, and 7 with no value); dielectric constant κ 4% low and 23% (13 cases, and 1 with no value). Over amorphous materials of all sorts, they were 1% high and 2% for 50 bond lengths, and 1% high and 13% for 53 coordination numbers. The index did no better than predicting no change. No formation energy or thermal conductivity was compared.", "properties": {"Young's modulus": {"bar": "missed, with an error in a change of 31%, against a bar of 22% and 143% for predicting no change", "least_change_taken_as_resolved": "37%"}, "dielectric constant κ": {"bar": "missed, with an error in a change of 23%, against a bar of 15% and 40% for predicting no change", "least_change_taken_as_resolved": "27%"}, "mean bond length": {"bar": "missed, with an error in a change of 2.7% among films, against a bar of 2% and 22% for predicting no change", "least_change_taken_as_resolved": "4%"}, "mean coordination number": {"bar": "missed, with an error in a change of 13% (15% among films), against a bar of 10% and 69% for predicting no change", "least_change_taken_as_resolved": "17%"}}, "failed": {"refractive index": "an error in a change of 76%, against a bar of 3.5% and 18% for predicting no change"}}, "doubts": ["Its gap in r²SCAN is under 0.25 eV on the spectrum's finer mesh, and defect levels often inflate such a cell's ε∞, which here is 9.3."], "atoms_in_the_cell": {"N": 36, "Si": 64}, "density_g_per_cm3": 2.738, "youngs_modulus_gpa": 190.427, "mean_coordination": 3.66, "mean_bond_length_angstrom": 1.994, "formation_energy_ev_per_atom": -0.545, "pressure_gpa": 1.164, "static_dielectric_constant": 13.194, "refractive_index": 2.889, "bulk_modulus_gpa": 128.567, "shear_modulus_gpa": 75.98, "electronic_dielectric_constant": 9.305, "hse06_gap_between_levels_at_gamma_ev": 0.792, "failures": [], "structure_from_the_learned_potential": {"cubic_cell_side_angstrom": 11.176, "positions_angstrom": {"N": [[9.629, 6.686, 9.686], [3.481, 7.181, 10.017], [8.236, 2.74, 7.59], [3.349, 2.672, 3.156], [5.024, 2.099, 1.147], [0.233, 0.096, 1.041], [2.935, 4.758, 11.165], [10.363, 4.331, 8.368], [1.429, 2.997, 9.373], [10.757, 1.628, 7.675], [7.839, 4.686, 9.554], [7.818, 1.745, 1.435], [1.594, 8.501, 8.389], [0.79, 8.484, 5.403], [4.352, 8.515, 1.107], [10.539, 10.686, 4.547], [0.141, 1.965, 3.145], [1.946, 7.0, 1.31], [9.408, 2.647, 10.346], [1.496, 9.49, 2.795], [1.262, 5.811, 9.145], [1.451, 0.213, 9.249], [0.449, 4.619, 0.382], [3.904, 1.63, 9.791], [6.83, 4.21, 0.906], [2.054, 9.41, 11.09], [10.719, 9.981, 7.359], [3.384, 11.148, 1.632], [5.217, 4.739, 9.627], [10.78, 6.95, 7.266], [9.77, 2.267, 5.091], [6.682, 2.172, 10.154], [8.59, 11.044, 10.718], [2.029, 1.973, 0.677], [5.681, 10.845, 11.049], [8.567, 0.295, 6.355]], "Si": [[2.223, 9.827, 9.399], [8.177, 1.565, 10.914], [5.35, 7.039, 1.2], [5.41, 11.022, 4.73], [11.088, 3.168, 4.417], [1.878, 5.253, 1.296], [10.808, 5.983, 8.676], [8.151, 8.231, 3.061], [3.438, 1.731, 1.697], [9.984, 8.367, 1.589], [9.648, 10.201, 5.983], [7.24, 6.047, 6.929], [7.144, 10.046, 10.408], [0.942, 9.968, 4.4], [6.559, 2.607, 7.028], [6.609, 5.282, 4.669], [9.335, 1.786, 6.67], [4.849, 10.159, 1.29], [7.139, 7.757, 11.042], [2.397, 5.377, 5.237], [9.21, 6.765, 0.196], [6.585, 10.07, 2.928], [6.558, 3.942, 10.388], [6.838, 0.228, 6.577], [2.098, 0.08, 5.912], [9.769, 10.574, 0.901], [3.099, 4.45, 3.204], [8.948, 3.565, 8.939], [1.547, 4.488, 10.21], [8.594, 8.324, 5.309], [4.412, 1.298, 8.12], [5.294, 1.346, 10.79], [8.468, 4.814, 1.286], [4.465, 2.053, 4.399], [6.495, 2.775, 1.899], [9.535, 6.384, 6.17], [7.943, 6.411, 9.201], [4.572, 7.646, 5.297], [6.516, 9.719, 8.158], [1.771, 10.421, 1.338], [2.435, 6.987, 8.668], [0.89, 6.973, 4.511], [0.946, 7.875, 2.431], [8.339, 0.422, 2.451], [0.387, 3.136, 8.007], [5.481, 4.715, 7.843], [10.012, 1.013, 3.901], [3.201, 2.066, 6.287], [10.267, 3.458, 0.553], [6.581, 8.173, 6.404], [0.394, 8.485, 7.126], [6.511, 3.031, 4.419], [8.305, 5.899, 3.272], [2.185, 1.638, 10.098], [0.548, 0.198, 7.733], [10.34, 5.4, 4.254], [2.952, 7.998, 0.281], [3.843, 9.755, 5.914], [1.465, 3.528, 6.064], [4.272, 10.132, 8.181], [0.406, 1.783, 1.428], [4.885, 6.16, 3.358], [3.794, 6.119, 6.896], [4.258, 5.735, 10.678]]}}, "structure_relaxed_by_dft": {"cubic_cell_side_angstrom": 11.176, "positions_angstrom": {"N": [[9.603, 6.686, 9.619], [3.484, 7.179, 10.026], [8.199, 2.653, 7.707], [3.348, 2.699, 3.176], [5.017, 2.121, 1.142], [0.22, 0.119, 1.033], [2.936, 4.765, 11.176], [10.36, 4.319, 8.347], [1.415, 2.999, 9.381], [10.748, 1.624, 7.677], [7.85, 4.668, 9.559], [7.795, 1.758, 1.408], [1.605, 8.495, 8.376], [0.792, 8.5, 5.386], [4.347, 8.51, 1.125], [10.517, 10.687, 4.53], [0.136, 1.965, 3.173], [1.931, 7.002, 1.314], [9.427, 2.655, 10.386], [1.483, 9.515, 2.789], [1.259, 5.812, 9.144], [1.446, 0.215, 9.24], [0.449, 4.622, 0.406], [3.864, 1.615, 9.844], [6.836, 4.242, 0.892], [2.048, 9.411, 11.083], [10.703, 9.974, 7.359], [3.395, 11.161, 1.622], [5.227, 4.757, 9.626], [10.785, 6.949, 7.239], [9.803, 2.282, 5.136], [6.677, 2.184, 10.148], [8.591, 11.047, 10.699], [2.011, 1.982, 0.705], [5.697, 10.848, 11.048], [8.571, 0.289, 6.304]], "Si": [[2.237, 9.832, 9.392], [8.176, 1.57, 10.907], [5.361, 7.044, 1.209], [5.376, 11.03, 4.705], [11.113, 3.168, 4.441], [1.886, 5.25, 1.31], [10.812, 5.97, 8.643], [8.168, 8.262, 3.038], [3.435, 1.747, 1.711], [9.983, 8.391, 1.539], [9.646, 10.186, 5.968], [7.222, 5.969, 6.842], [7.148, 10.059, 10.355], [0.929, 9.997, 4.388], [6.432, 2.381, 7.479], [6.656, 5.092, 4.575], [9.303, 1.785, 6.692], [4.859, 10.158, 1.295], [7.115, 7.739, 10.958], [2.402, 5.393, 5.271], [9.217, 6.772, 0.147], [6.588, 10.095, 2.92], [6.559, 3.947, 10.393], [6.84, 0.29, 6.46], [2.079, 0.087, 5.897], [9.752, 10.608, 0.89], [3.102, 4.473, 3.227], [8.97, 3.542, 8.969], [1.541, 4.49, 10.219], [8.576, 8.322, 5.286], [4.394, 1.327, 8.182], [5.284, 1.346, 10.802], [8.468, 4.855, 1.265], [4.54, 2.102, 4.399], [6.474, 2.816, 1.891], [9.544, 6.392, 6.136], [7.917, 6.353, 9.165], [4.582, 7.691, 5.331], [6.51, 9.781, 8.109], [1.769, 10.438, 1.322], [2.448, 6.983, 8.665], [0.896, 6.981, 4.507], [0.928, 7.896, 2.418], [8.321, 0.475, 2.456], [0.396, 3.125, 7.992], [5.461, 4.659, 7.841], [9.974, 1.032, 3.926], [3.227, 2.037, 6.278], [10.261, 3.474, 0.587], [6.603, 8.152, 6.433], [0.399, 8.492, 7.113], [6.694, 2.82, 4.255], [8.326, 5.931, 3.26], [2.156, 1.634, 10.123], [0.54, 0.193, 7.722], [10.355, 5.394, 4.246], [2.94, 7.996, 0.29], [3.826, 9.785, 5.937], [1.503, 3.519, 6.062], [4.272, 10.163, 8.192], [0.403, 1.799, 1.461], [4.921, 6.165, 3.416], [3.82, 6.135, 6.917], [4.265, 5.74, 10.692]]}}, "run_times": ["melt and quenches on learned NEPs in LAMMPS, and an anneal on PET-MAD-S 1.6, 6 runs (100 atoms): 2,907 to 4,943 s each on 4 vCPUs (AMD EPYC, Intel Xeon).", "r²SCAN+rVV10 relaxation in VASP, 6 runs (100 atoms): 322 to 1,342 s each on 16 vCPUs (AMD EPYC, Intel Xeon).", "r²SCAN response to a field in VASP, 4 runs (100 atoms): 1,387 to 5,710 s each on 16 vCPUs (AMD EPYC, Intel Xeon).", "r²SCAN+rVV10 force constants in VASP, 4 runs (100 atoms): 478 to 1,038 s each on 16 vCPUs (AMD EPYC).", "r²SCAN+rVV10 elastic constants in VASP, 6 runs (100 atoms): 692 to 1,245 s each on 16 vCPUs (AMD EPYC).", "HSE06 levels in VASP, 4 runs (100 atoms): 97 to 225 s each on 16 vCPUs (AMD EPYC, Intel Xeon).", "r²SCAN optical spectrum in VASP, 4 runs (100 atoms): 484 to 683 s each on 16 vCPUs (AMD EPYC)."]}